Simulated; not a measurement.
{"formula": "Cs2ThSe3", "space_group": "C2/m", "property": "refractive index and optical absorption", "method": {"name": "r²SCAN+rVV10 by independent particles, moved to HSE06's gap, without excitons, local fields, phonons or spin–orbit coupling", "program": "dft", "known_error": "In our tests on 54 crystals with direct gaps over 1.2 eV, it missed the refractive index measured below the gap by 3% on average, while Abbe numbers were about a quarter too high, and absorption near the edge was often only half the measured."}, "notes": ["The onsets share the error of HSE06's gap. In our tests on 150 semiconductors to which it gave 1 to 4 eV, HSE06 missed the measured gap by 0.3 eV on average, and was up to about 1 eV too narrow in ionic ones.", "Coordinates of k are in the reciprocal axes of the conventional cell.", "The remaining notes are on the crystal's structure and ground state.", "The gap in r²SCAN+rVV10 is typically 20 to 30% too narrow, by our tests."], "caution": "Some of these results are doubtful; see the notes after them.", "values": {"refractive_index_at_long_wavelengths": 2.18, "electronic_permittivity": 4.76, "refractive_index_at_589_nm": 2.3, "refractive_index_at_589_nm_by_polarisation": {"perpendicular to the ab plane": 2.26, "along b": 2.32, "along a": 2.33}, "birefringence_at_long_wavelengths": 0.048, "birefringence_at_589_nm": 0.067, "abbe_number": 12, "onset_of_direct_absorption_at_1_per_μm_eV": 3.51, "onset_above_band_gap_eV": 0.25, "onset_of_direct_absorption_at_10_per_μm_eV": 3.7, "direct_absorption_at_589_nm_per_μm": 0, "efficiency_of_an_ideal_solar_cell_0.5_μm_thick_by_direct_absorption_percent": 1.1}, "structure": {"cell": {"a": 7.92, "b": 13.638, "c": 8.729, "beta": 107.68}, "sites": [["Cs", "2a", 0, 0, 0], ["Cs", "2d", 0, 0.5, 0.5], ["Cs", "4g", 0, 0.3524, 0], ["Th", "4h", 0, 0.1682, 0.5], ["Se", "4i", 0.1788, 0, 0.6923], ["Se", "8j", 0.2365, 0.1947, 0.299]], "relaxed_in": "r²SCAN+rVV10", "starting_structure": "a calculated one from the Alexandria database"}, "ground_state": {"method": "r²SCAN+rVV10", "program": "dft", "energy_above_hull_meV_per_atom": 0, "magnetic_order": "none"}, "notes_on_the_results": {"notes": ["Every transition is moved up by 0.54 eV, which makes the least direct gap 3.48 eV, as in HSE06. The band gap in HSE06 is 3.27 eV, and without phonons nothing is absorbed between the two.", "The transition across r²SCAN+rVV10's least direct gap, at the zone-boundary point k = (0.5, 0.5, −0.5), is weak: its Kane energy 2|p|²/m is 0.37 eV, as a mean over polarisations. The first transition at that point whose mean Kane energy is 1 eV or more lies 0.77 eV higher.", "Some polarisation reaches 1 per μm at 3.48 eV, and at 3.59 eV all of them do, a spread of 0.11 eV. The first polarisation lies along b and the last at 9° from c, 90° apart.", "Up to 10 eV, the mean ε₂, smoothed by 0.1 eV, has peaks of 7.1 at 4.5 eV and 6.0 at 7.0 eV.", "Spin–orbit coupling, which is left out, narrows the least direct gap by 0.06 eV, and may move the onsets by as much."]}, "run_times": {"this_property": ["HSE06 single point with band energies (12 atoms, 3×3×3 k-mesh, bands at 6 k-points): 53 s on 16 vCPUs (Intel Xeon).", "r²SCAN+rVV10 single point with independent-particle optics (12 atoms, 36 k-points, 178 bands, k·p interpolation between the k-points): 2.8 min on 4 vCPUs (Intel Xeon).", "r²SCAN+rVV10 single point with independent-particle optics (12 atoms, 36 k-points, 1 k-point for the optics, 55 empty bands): 92 s on 4 vCPUs (Intel Xeon).", "Together these used 31 vCPU-minutes."]}}